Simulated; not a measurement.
{"formula": "Hg2GeSiAs4", "space_group": "I-4", "property": "phonon spectrum", "method": {"name": "harmonic phonons by finite displacements in r²SCAN+rVV10", "program": "The DFT code for the forces and phonopy 4.13 for the interpolation, with our own scripts for the force constants and sums", "known_error": "In our tests on crystals that r²SCAN makes metals without moments, the entropy at 298 K was typically 2% from the measured one and at worst 13% too low (13 crystals), the highest optical frequency at Γ, without any longitudinal shift, typically 4% and at worst 14% (14), and the zone's boundary wasn't tested."}, "notes": ["The force constants are from frozen waves at 4 distinct wavevectors, on a superlattice that is at least 11 Å across. The softest waves were calculated again with more k-points.", "The electrons are smeared by 0.15 eV, which weakens any anomaly that comes from the Fermi surface.", "The sums over the modes are given whether or not the crystal survives to each temperature, and leave out anharmonicity, thermal expansion and the electrons' part.", "The k-points can move a metal's low modes far: in our tests a denser mesh raised one by half in one metal, and made a large imaginary one real in another.", "An instability that the Fermi surface causes between the calculated wavevectors could be missed, as could a weak one to a uniform strain.", "The Debye temperature is that of a Debye spectrum with the same mean frequency, and can lie far from the usual one, which rests on the sound waves.", "The dispersion's lines are in the reciprocal axes of the conventional cell, and run from Γ up to the wave that doubles the primitive cell. A point with * is interpolated, which is least sure for the lowest branches, and can make a real mode imaginary.", "Wavevectors q are in the reciprocal axes of the conventional cell.", "The values leave out spin–orbit coupling."], "caution": "Some of these results are doubtful; see the notes after them.", "structure": {"cell": {"a": 5.916, "c": 11.156}, "sites": [["Hg", "2a", 0, 0, 0], ["Hg", "2c", 0, 0.5, 0.25], ["Ge", "2b", 0, 0, 0.5], ["Si", "2d", 0, 0.5, 0.75], ["As", "8g", 0.2171, 0.2558, 0.6277]], "relaxed_in": "r²SCAN+rVV10", "starting_structure": "a calculated one from the Open Quantum Materials Database"}, "values": {"has_imaginary_modes": false, "highest_frequency_cm-1": 388, "optical_frequencies_at_gamma_cm-1": [24, 24, 46, 50, 84, 84, 150, 150, 183, 185, 185, 188, 191, 194, 214, 254, 254, 258, 370, 373, 373], "frequencies_at_zone_boundary_cm-1": {"q = (0, 0, 1)": [19, 19, 37, 38, 43, 43, 81, 81, 118, 136, 154, 154, 181, 181, 185, 186, 209, 213, 262, 262, 265, 374, 383, 383], "q = (1/2, 1/2, 0)": [25, 26, 36, 37, 44, 48, 84, 85, 119, 133, 161, 165, 179, 181, 185, 189, 211, 214, 258, 259, 260, 372, 375, 388], "q = (1/2, 0, 1/2)": [28, 31, 33, 49, 51, 62, 82, 92, 112, 134, 151, 159, 167, 183, 192, 197, 198, 213, 251, 261, 262, 361, 378, 380]}, "dispersion_cm-1": {"(ζ, 0, 0)": {"ζ = 0": [0, 0, 0, 24, 24, 46, 50, 84, 84, 150, 150, 183, 185, 185, 188, 191, 194, 213, 254, 254, 258, 370, 372, 372], "ζ = 1/4*": [20, 24, 31, 34, 49, 51, 61, 87, 87, 144, 150, 173, 175, 188, 192, 193, 197, 211, 253, 257, 258, 365, 374, 375], "ζ = 1/2*": [24, 33, 36, 43, 54, 64, 80, 93, 107, 138, 150, 161, 167, 182, 191, 196, 199, 213, 252, 261, 262, 361, 378, 380], "ζ = 3/4*": [24, 28, 39, 39, 49, 51, 83, 89, 119, 137, 152, 153, 172, 178, 189, 192, 206, 213, 258, 262, 264, 368, 382, 383], "ζ = 1": [19, 19, 37, 38, 43, 43, 81, 81, 118, 136, 154, 154, 181, 181, 185, 186, 209, 213, 262, 262, 265, 374, 383, 383]}, "(ζ, ζ, 0)": {"ζ = 0": [0, 0, 0, 24, 24, 46, 50, 84, 84, 150, 150, 183, 185, 185, 188, 191, 194, 213, 254, 254, 258, 370, 372, 372], "ζ = 1/8*": [15, 22, 24, 29, 39, 49, 54, 84, 87, 147, 149, 177, 181, 186, 190, 193, 197, 212, 255, 255, 258, 368, 373, 374], "ζ = 1/4*": [21, 28, 29, 38, 51, 57, 72, 87, 94, 141, 150, 170, 176, 183, 190, 197, 200, 213, 255, 257, 259, 366, 373, 380], "ζ = 3/8*": [24, 26, 33, 43, 47, 52, 82, 87, 110, 136, 156, 167, 176, 180, 187, 195, 206, 215, 257, 259, 260, 370, 373, 386], "ζ = 1/2": [25, 26, 36, 37, 44, 48, 84, 85, 119, 133, 161, 165, 179, 181, 185, 189, 211, 214, 258, 259, 260, 372, 375, 388]}, "(0, 0, ζ)": {"ζ = 0": [0, 0, 0, 24, 24, 46, 50, 84, 84, 150, 150, 183, 185, 185, 188, 191, 194, 213, 254, 254, 258, 370, 372, 372], "ζ = 1/4*": [8, 8, 24, 27, 27, 48, 51, 83, 83, 151, 151, 179, 184, 184, 188, 190, 195, 214, 256, 256, 259, 371, 374, 374], "ζ = 1/2*": [15, 15, 33, 33, 34, 45, 72, 82, 82, 153, 153, 169, 183, 183, 186, 188, 200, 216, 258, 258, 262, 372, 378, 378], "ζ = 3/4*": [19, 19, 36, 40, 40, 40, 81, 81, 99, 152, 154, 154, 181, 181, 185, 187, 205, 215, 260, 260, 264, 374, 382, 382], "ζ = 1": [19, 19, 37, 38, 43, 43, 81, 81, 118, 136, 154, 154, 181, 181, 185, 186, 209, 213, 262, 262, 265, 374, 383, 383]}}, "density_of_states": {"bin_width_cm-1": 20, "percent_of_modes": [1, 13, 11, 2, 8, 3, 3, 7, 8, 13, 7, 0, 7, 5, 0, 0, 0, 0, 9, 3]}, "mean_frequency_cm-1": 167, "mean_frequency_by_element_cm-1": {"Hg": 63, "Ge": 184, "Si": 326, "As": 175}, "debye_temperature_of_the_mean_frequency_K": 321, "widest_gap_cm-1": 96, "branch_groups": [{"branches": 9, "range_cm-1": [0, 122], "kinetic_energy_percent": {"Hg": 56, "As": 29, "Ge": 12}}, {"branches": 9, "range_cm-1": [133, 217], "kinetic_energy_percent": {"As": 82, "Hg": 11}}, {"branches": 3, "range_cm-1": [251, 265], "kinetic_energy_percent": {"Ge": 51, "As": 48}}, {"branches": 3, "range_cm-1": [361, 388], "kinetic_energy_percent": {"Si": 81, "As": 19}}], "zero_point_energy_meV_per_atom": 31.1, "vibrational_free_energy_meV_per_atom": {"50 K": 29, "100 K": 23, "200 K": -1, "298 K": -36, "600 K": -184, "1000 K": -441}, "vibrational_entropy_J_per_K_mol_atoms": {"50 K": 7.7, "100 K": 16.3, "200 K": 29.4, "298 K": 38.3, "600 K": 55.1, "1000 K": 67.7}, "isochoric_heat_capacity_J_per_K_mol_atoms": {"50 K": 9.1, "100 K": 15.8, "200 K": 21.5, "298 K": 23.2, "600 K": 24.5, "1000 K": 24.8}, "isochoric_specific_heat_at_298_K_J_per_g_K": 0.232, "mean_on_site_force_constant_N_per_m": {"Hg": 78, "Ge": 174, "Si": 193, "As": 161}, "rms_displacement_along_one_axis_at_298_K_Å": {"Hg": 0.164, "Ge": 0.099, "Si": 0.097, "As": 0.112}, "rms_displacement_along_one_axis_at_0_K_Å": {"Hg": 0.045, "Ge": 0.042, "Si": 0.05, "As": 0.043}, "rms_displacement_by_axis_at_298_K_Å": {"Hg": {"c": 0.167, "perpendicular to c": 0.163}, "Ge": {"c": 0.098, "perpendicular to c": 0.1}, "Si": {"c": 0.097, "perpendicular to c": 0.097}, "As": {"c": 0.121, "perpendicular to c": 0.107}}}, "ground_state": {"method": "r²SCAN+rVV10", "program": "dft", "energy_above_hull_meV_per_atom": 47, "magnetic_order": "none"}, "notes_on_the_results": {"notes": ["The zone's boundary is listed only where a wave doubles the cell. The softest mode there has 82% of its kinetic energy on Hg and 18% on As, and moves the atoms mostly perpendicular to c. Hg moves furthest.", "It's calculated as a metal, without LO–TO splitting, so if the real crystal has a gap, the top of each band of modes may be too low.", "The remaining notes are on the crystal's structure and ground state.", "The ground state's bands, in r²SCAN+rVV10, touch or overlap only slightly, and that functional can close a real gap."]}, "run_times": {"this_property": ["r²SCAN+rVV10 single point, 67 runs: from 23 s (8 atoms, 576 k-points) to 2.8 min (16 atoms, 512 k-points) on 16 vCPUs, summing to 74 min.", "phonopy, phonon spectrum and thermal properties from given force constants (8 atoms): 2 s on 4 vCPUs (AMD EPYC).", "phonopy, phonon density of states from given force constants (8 atoms): 2 s on 4 vCPUs (AMD EPYC).", "phonopy, phonon dispersion from given force constants (8 atoms): 2 s on 4 vCPUs (AMD EPYC).", "Together these used 20 vCPU-hours."]}}